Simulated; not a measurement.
{"material": "amorphous SiO₂/largely crystalline HfO₂ with an oxide layer of 75% In and 25% Ti", "family": "dipole layers between amorphous silica and largely crystalline hafnia", "design": {"dopant": "In", "codopant": "Ti", "share": 25}, "added_cations_1e14_per_cm2": {"In": 5.44, "Ti": 1.81}, "method": "Learned potentials made this structure. NEP89 quenched the two films, and PET-MAD relaxed them, and then, with every mass set to 25 u, melted the middle of the stack at 5000 K, held it at 3200 K for 4.5 ps, cooled it to 1400 K in 9 ps and then to 100 K, and relaxed it. r²SCAN at 500 eV (PAW, Γ point, dipole correction) then relaxed it for up to 12 steps, towards 0.12 eV/Å. Atoms tagged 0 stayed where the potentials put them, and those tagged 2 moved as one body. The undoped stacks' and crystalline oxides' values were calculated beforehand in the DFT code, with the same PAW files. A threshold shift is the vacuum step of a blank, which is the same stack with a layer of HfO₂, less this stack's.", "check_against_measurements": "This method missed its check: for six elements, differences between mean shifts were 0.32 V off, where 0.25 was allowed and predicting no change gives 0.44. That supports a large change's direction, and not its size. The other quantities are unchecked. No measured shift was compared for In. Measured with Ti alone, in other stacks: about +0.25 V for 1 nm of its oxide (Maeng et al., Applied Physics Letters 96, 082905, 2010).", "limits": "There is no silicon channel, gate metal or fixed charge, and the layer was put at the interface by hand. The potentials have no explicit long-range electrostatics. PET-MAD's energies favour large dipoles more than r²SCAN's do, so it probably exaggerates differences between layers. The slab's free faces can set its gap. The melt's height is fixed by an assumed volume for each oxide, which the added thickness mostly repeats.", "note": "This is one small glass. Its step scatters from glass to glass by 0.6 to 1.2 V, depending on the layer, so only the mean of many is a prediction. A state's shares are as the DFT code divides it among the atoms, and another division would give other shares.", "zero_of_the_shifts": "The blank only adds HfO₂ to HfO₂, which should shift nothing, yet its vacuum step lies 0.26 ± 0.05 V from that of the stack with no layer, for an unknown cause. So the zero of these shifts is unsure by about that much, and those from the blank were mostly more negative than the measured ones. This layer's mean shift is negative from the blank and positive from the stack with no layer, so the calculation doesn't show which way it moves a threshold.", "threshold_shift_of_all_cells_V": {"mean": -0.043, "standard_error": 0.065, "cells": 127, "mean_from_the_stack_with_no_layer": 0.22}, "r2SCAN": {"vacuum_step_hafnia_less_silica_eV": -0.933, "slab_gap_eV": 3.313, "highest_filled_state_shares": {"O": 0.94, "Si": 0.0, "Hf": 0.05, "Ti": 0.0, "In": 0.0}, "lowest_empty_state_shares": {"O": 0.45, "Si": 0.03, "Hf": 0.03, "Ti": 0.22, "In": 0.27}, "threshold_shift_V": -0.436, "largest_force_left_eV_per_angstrom": 0.078, "dopants": {"In": {"effective_coordination_number": 5.08, "oxygen_bond_angstrom": 2.148, "share_of_its_oxygens_on_Si": 0.59, "share_of_its_oxygens_on_Hf": 0.36}, "Ti": {"effective_coordination_number": 4.12, "oxygen_bond_angstrom": 1.862, "share_of_its_oxygens_on_Si": 0.25, "share_of_its_oxygens_on_Hf": 0.62}}, "Si_O_Si_bridges": 39, "oxygens_on_one_Si": 19, "O_O_bonds": 0}, "structure_from_the_learned_potentials": {"cell_angstrom": [10.5, 10.5, 29.0], "elements": "O O Si O O O O Si Si O O Si O O O Si O O Si Si Si O O Si O O O Si O O Si Si O O O O O Si Si O O O Si Si O O Si O O Si O O O O O O O O O Si O Si Si O O O O Si Si O O Si Hf O O O Hf Hf O O O Hf O Hf O Hf Hf O O Hf Hf O O O O Hf O O O O Hf Hf O Hf Hf O O O O O O O O O Hf Hf Hf Hf O O O O O Hf O O Hf O O O O Hf O O O Hf Hf O O O Hf O O O O O O Ti O O In O In O O Ti In In O O In O O O In", "tags": "100010111010110001101101111100110011101101010001000101011110010100001000112212121111212222222122211212122112112211121222122111111112122211221221111111111111111111111", "positions_angstrom": [[0.767, 1.865, 12.791], [0.514, 7.755, 8.152], [7.578, 5.099, 6.191], [5.448, 2.96, 7.545], [1.022, 1.418, 15.518], [6.96, 9.418, 5.974], [9.422, 7.868, 11.868], [0.942, 2.48, 14.276], [2.737, 0.476, 9.678], [1.35, 4.02, 5.607], [2.82, 0.144, 13.702], [0.034, 3.964, 6.591], [1.464, 1.356, 10.184], [1.743, 7.554, 14.753], [3.249, 5.728, 5.837], [6.077, 6.374, 8.445], [7.47, 6.648, 5.617], [9.915, 6.123, 9.999], [0.303, 1.418, 11.31], [3.808, 7.034, 6.601], [8.229, 2.81, 11.061], [7.512, 1.397, 10.529], [5.039, 7.69, 5.772], [0.365, 10.119, 18.0], [0.929, 6.186, 12.162], [10.145, 10.446, 11.422], [8.131, 9.422, 10.116], [5.944, 4.6, 10.578], [6.71, 7.757, 7.878], [0.316, 5.029, 7.782], [7.938, 0.328, 9.354], [3.887, 0.168, 12.512], [4.504, 6.445, 7.975], [2.979, 3.756, 7.678], [0.396, 3.246, 18.244], [3.369, 10.341, 11.02], [9.8, 2.636, 10.823], [4.164, 3.02, 8.502], [9.821, 6.305, 11.647], [10.388, 8.862, 18.927], [4.05, 3.232, 5.354], [1.942, 6.013, 9.658], [5.555, 2.891, 5.939], [8.922, 9.364, 11.582], [9.461, 0.794, 8.785], [3.743, 1.508, 8.91], [9.966, 0.881, 7.255], [5.103, 9.59, 12.792], [0.534, 10.145, 6.943], [2.902, 4.169, 6.087], [2.411, 9.718, 8.682], [6.082, 6.134, 10.028], [6.595, 4.036, 5.427], [7.407, 3.945, 10.297], [0.008, 2.388, 6.979], [6.912, 8.896, 15.679], [5.262, 8.376, 19.199], [2.825, 4.58, 11.945], [3.395, 7.12, 11.604], [0.559, 6.25, 8.793], [9.084, 4.483, 6.025], [5.813, 9.232, 14.347], [1.488, 8.949, 7.597], [4.732, 3.825, 9.814], [8.576, 0.774, 6.445], [6.12, 1.372, 5.764], [6.996, 5.216, 7.726], [7.029, 0.372, 6.7], [2.351, 5.947, 11.245], [2.605, 8.134, 6.711], [6.599, 0.377, 8.324], [6.583, 7.89, 6.253], [5.996, 1.833, 16.126], [7.275, 7.343, 17.592], [6.569, 5.545, 23.638], [1.65, 0.297, 21.832], [1.527, 4.877, 18.062], [2.761, 9.044, 22.114], [8.012, 5.509, 20.015], [9.427, 3.795, 21.633], [10.463, 5.662, 19.232], [6.929, 7.152, 19.529], [3.787, 9.947, 17.632], [9.645, 2.344, 16.637], [4.127, 2.047, 23.602], [5.448, 8.837, 17.146], [0.174, 0.294, 23.219], [4.18, 0.298, 21.638], [9.375, 2.047, 23.593], [2.764, 2.047, 22.123], [8.011, 5.544, 22.11], [9.374, 5.55, 23.589], [6.57, 9.04, 23.638], [7.668, 9.072, 19.992], [1.318, 2.045, 23.646], [5.425, 0.291, 23.223], [4.177, 3.794, 21.639], [3.074, 2.238, 19.928], [5.366, 5.654, 19.588], [6.896, 3.792, 21.831], [9.216, 3.933, 19.39], [5.424, 7.292, 23.216], [2.642, 8.789, 20.013], [5.425, 3.793, 23.224], [8.013, 2.044, 22.116], [7.247, 5.525, 15.431], [5.674, 3.331, 17.584], [1.647, 3.795, 21.832], [5.694, 3.377, 14.762], [8.499, 3.64, 17.644], [9.424, 7.294, 21.627], [6.897, 0.293, 21.828], [6.305, 7.685, 13.857], [1.537, 0.489, 18.674], [4.662, 3.457, 19.37], [0.172, 3.795, 23.221], [2.803, 0.057, 15.714], [2.761, 5.546, 22.116], [1.316, 5.547, 23.64], [9.428, 0.298, 21.631], [10.156, 3.387, 14.774], [4.175, 7.292, 21.632], [6.57, 2.041, 23.642], [7.142, 0.495, 19.376], [6.53, 0.213, 17.516], [4.639, 6.897, 17.11], [3.356, 0.244, 19.414], [6.15, 0.39, 14.601], [2.248, 3.445, 14.284], [1.127, 5.466, 16.215], [7.969, 2.229, 15.549], [0.172, 7.294, 23.213], [8.154, 2.122, 19.956], [1.644, 7.295, 21.821], [4.127, 9.043, 23.588], [8.011, 9.044, 22.108], [3.859, 6.877, 19.03], [4.44, 9.129, 15.329], [6.895, 7.294, 21.821], [1.319, 9.042, 23.638], [0.821, 7.391, 19.815], [9.376, 9.045, 23.584], [4.125, 5.547, 23.594], [9.595, 0.579, 17.638], [4.676, 1.64, 12.414], [1.853, 7.1, 18.023], [1.086, 9.428, 16.647], [0.882, 7.494, 16.245], [7.808, 2.695, 12.627], [5.374, 1.414, 19.54], [4.171, 3.537, 13.272], [3.99, 1.523, 16.024], [1.899, 5.533, 14.167], [5.65, 4.754, 12.158], [8.953, 5.291, 12.533], [7.795, 7.246, 15.787], [8.111, 4.05, 14.19], [4.922, 6.676, 12.83], [7.962, 9.859, 12.752], [3.493, 4.542, 18.03], [6.7, 0.933, 12.698], [4.025, 5.512, 14.41], [9.567, 7.388, 15.837], [2.432, 5.777, 20.037], [5.165, 4.983, 16.214]]}, "structure_after_r2SCAN": {"cell_angstrom": [10.5, 10.5, 29.0], "elements": "O O Si O O O O Si Si O O Si O O O Si O O Si Si Si O O Si O O O Si O O Si Si O O O O O Si Si O O O Si Si O O Si O O Si O O O O O O O O O Si O Si Si O O O O Si Si O O Si Hf O O O Hf Hf O O O Hf O Hf O Hf Hf O O Hf Hf O O O O Hf O O O O Hf Hf O Hf Hf O O O O O O O O O Hf Hf Hf Hf O O O O O Hf O O Hf O O O O Hf O O O Hf Hf O O O Hf O O O O O O Ti O O In O In O O Ti In In O O In O O O In", "tags": "100010111010110001101101111100110011101101010001000101011110010100001000112212121111212222222122211212122112112211121222122111111112122211221221111111111111111111111", "positions_angstrom": [[0.85, 1.935, 12.679], [0.514, 7.755, 8.152], [7.578, 5.099, 6.191], [5.448, 2.96, 7.545], [1.072, 1.464, 15.397], [6.96, 9.418, 5.974], [9.521, 7.942, 11.856], [1.009, 2.533, 14.168], [2.736, 0.477, 9.655], [1.35, 4.02, 5.607], [2.909, 0.231, 13.622], [0.034, 3.964, 6.591], [1.45, 1.355, 10.1], [1.798, 7.655, 14.606], [3.249, 5.728, 5.837], [6.077, 6.374, 8.445], [7.47, 6.648, 5.617], [9.926, 6.15, 9.996], [0.316, 1.472, 11.239], [3.808, 7.034, 6.601], [8.28, 2.867, 10.97], [7.544, 1.445, 10.484], [5.039, 7.69, 5.772], [0.387, 10.198, 17.818], [0.982, 6.174, 12.106], [10.111, 10.532, 11.419], [8.128, 9.438, 10.123], [5.979, 4.612, 10.541], [6.71, 7.757, 7.878], [0.316, 5.029, 7.782], [7.942, 0.332, 9.344], [3.959, 0.198, 12.423], [4.504, 6.445, 7.975], [2.979, 3.756, 7.678], [0.44, 3.311, 18.037], [3.354, 10.33, 10.981], [9.846, 2.702, 10.718], [4.164, 3.02, 8.502], [9.87, 6.364, 11.635], [10.438, 8.949, 18.764], [4.05, 3.232, 5.354], [1.962, 6.025, 9.597], [5.555, 2.891, 5.939], [8.932, 9.406, 11.582], [9.461, 0.794, 8.785], [3.743, 1.508, 8.91], [9.966, 0.881, 7.255], [5.164, 9.597, 12.649], [0.534, 10.145, 6.943], [2.902, 4.169, 6.087], [2.411, 9.718, 8.682], [6.094, 6.159, 10.026], [6.595, 4.036, 5.427], [7.446, 3.989, 10.209], [0.008, 2.388, 6.979], [7.006, 9.018, 15.487], [5.334, 8.487, 19.013], [2.859, 4.517, 11.774], [3.435, 7.091, 11.539], [0.559, 6.25, 8.793], [9.084, 4.483, 6.025], [5.892, 9.3, 14.186], [1.488, 8.949, 7.597], [4.766, 3.837, 9.787], [8.576, 0.774, 6.445], [6.12, 1.372, 5.764], [6.996, 5.216, 7.726], [7.029, 0.372, 6.7], [2.395, 5.921, 11.167], [2.605, 8.134, 6.711], [6.599, 0.377, 8.324], [6.583, 7.89, 6.253], [6.008, 1.909, 16.006], [7.297, 7.443, 17.354], [6.629, 5.625, 23.396], [1.71, 0.377, 21.59], [1.582, 4.941, 17.86], [2.821, 9.124, 21.872], [8.058, 5.591, 19.773], [9.486, 3.875, 21.391], [10.521, 5.72, 19.036], [6.97, 7.22, 19.289], [3.818, 9.929, 17.451], [9.691, 2.405, 16.461], [4.186, 2.127, 23.36], [5.541, 8.918, 16.956], [0.234, 0.373, 22.977], [4.24, 0.378, 21.396], [9.435, 2.126, 23.351], [2.824, 2.126, 21.88], [8.07, 5.624, 21.868], [9.433, 5.629, 23.347], [6.63, 9.12, 23.396], [7.736, 9.139, 19.758], [1.377, 2.125, 23.404], [5.485, 0.371, 22.981], [4.237, 3.874, 21.396], [3.114, 2.321, 19.702], [5.38, 5.758, 19.355], [6.956, 3.872, 21.589], [9.259, 4.02, 19.156], [5.484, 7.372, 22.974], [2.7, 8.869, 19.783], [5.484, 3.873, 22.982], [8.072, 2.124, 21.873], [7.204, 5.59, 15.274], [5.783, 3.418, 17.432], [1.707, 3.875, 21.59], [5.685, 3.409, 14.628], [8.568, 3.774, 17.393], [9.484, 7.373, 21.384], [6.957, 0.373, 21.586], [6.402, 7.718, 13.744], [1.604, 0.567, 18.413], [4.696, 3.541, 19.16], [0.232, 3.874, 22.979], [2.845, 0.096, 15.621], [2.82, 5.626, 21.874], [1.376, 5.627, 23.398], [9.488, 0.378, 21.389], [10.214, 3.436, 14.639], [4.235, 7.372, 21.39], [6.629, 2.121, 23.4], [7.21, 0.565, 19.178], [6.572, 0.278, 17.329], [4.655, 6.988, 16.94], [3.413, 0.327, 19.192], [6.115, 0.478, 14.464], [2.306, 3.502, 14.2], [1.102, 5.55, 16.038], [7.996, 2.272, 15.388], [0.232, 7.374, 22.971], [8.202, 2.211, 19.717], [1.703, 7.375, 21.579], [4.187, 9.122, 23.346], [8.07, 9.123, 21.866], [3.889, 7.044, 18.836], [4.518, 9.16, 15.163], [6.954, 7.374, 21.579], [1.378, 9.121, 23.396], [0.847, 7.449, 19.611], [9.436, 9.125, 23.341], [4.185, 5.627, 23.351], [9.601, 0.646, 17.49], [4.739, 1.665, 12.262], [1.872, 7.172, 17.813], [1.063, 9.487, 16.461], [0.878, 7.577, 16.046], [7.897, 2.775, 12.54], [5.424, 1.483, 19.316], [4.182, 3.551, 13.15], [4.006, 1.576, 15.992], [1.936, 5.595, 14.073], [5.709, 4.755, 12.118], [8.972, 5.388, 12.523], [7.801, 7.316, 15.516], [8.134, 4.116, 14.121], [4.993, 6.714, 12.742], [7.942, 9.885, 12.739], [3.53, 4.53, 17.759], [6.77, 1.05, 12.634], [4.043, 5.577, 14.279], [9.575, 7.435, 15.547], [2.497, 5.843, 19.792], [5.167, 5.058, 16.079]]}, "run_times": ["melt and quench of 2 cells with the learned potential PET-MAD, 64 runs (165 atoms): 2,012 to 5,506 s each on 4 vCPUs (AMD EPYC, Intel Xeon).", "r²SCAN relaxation, 127 runs (165 atoms): 102 to 1,129 s each on 16 vCPUs (AMD EPYC, Intel Xeon).", "HSE06 single point, 4 runs (165 atoms): 474 to 1,427 s each on 16 vCPUs (AMD EPYC, Intel Xeon)."]}